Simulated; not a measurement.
{"formula": "Cu2FeSbO6", "space_group": "P1", "property": "refractive index and optical absorption", "method": {"name": "r²SCAN+U by independent particles, moved to HSE06's gap, without excitons, local fields, phonons or spin–orbit coupling", "program": "dft", "known_error": "We have no test on magnets, and in our tests on 54 other crystals with direct gaps over 1.2 eV, it missed the refractive index measured below the gap by 3% on average."}, "notes": ["The onsets share the error of HSE06's gap. In our tests on 44 magnetic insulators of 3d metals, HSE06 missed the measured gap, mostly an edge of absorption, by 0.7 eV on average, and was usually too wide.", "The remaining notes are on the crystal's structure and ground state.", "r²SCAN binds monovalent Cu in oxides too weakly against divalent Cu and the metal, by about 0.1 eV for each Cu atom in our test against measurement. So it makes Cu₂O unstable against CuO and Cu, though the real one is stable.", "r²SCAN+U can choose the wrong magnetic order, or give one to a crystal that really has none."], "caution": "Some of these results are doubtful; see the notes after them.", "values": {"refractive_index_at_long_wavelengths": 2.23, "electronic_permittivity": 4.99, "refractive_index_at_589_nm": 2.37, "refractive_index_at_589_nm_by_polarisation": {"at 48° from b": 2.28, "at 49° from c": 2.35, "at 26° from a": 2.46}, "birefringence_at_long_wavelengths": 0.129, "birefringence_at_589_nm": 0.18, "abbe_number": 9.8, "onset_of_direct_absorption_at_1_per_μm_eV": 3.13, "onset_above_band_gap_eV": 0.11, "onset_of_direct_absorption_at_10_per_μm_eV": 3.14, "direct_absorption_at_589_nm_per_μm": 0, "efficiency_of_an_ideal_solar_cell_0.5_μm_thick_by_direct_absorption_percent": 3.1}, "structure": {"cell": {"a": 5.097, "b": 5.168, "c": 5.404, "alpha": 88.09, "beta": 62.31, "gamma": 60.48}, "sites": [["Cu", "1a", 0, 0, 0], ["Cu", "1a", 0.0161, 0.4887, 0.481], ["Fe", "1a", 0.5815, 0.2097, 0.6137], ["Sb", "1a", 0.605, 0.6977, 0.0927], ["O", "1a", 0.0987, 0.5807, 0.788], ["O", "1a", 0.116, 0.7985, 0.2981], ["O", "1a", 0.4602, 0.9393, 0.8294], ["O", "1a", 0.5337, 0.0653, 0.2826], ["O", "1a", 0.7669, 0.4369, 0.3246], ["O", "1a", 0.7759, 0.3124, 0.8121]], "relaxed_in": "r²SCAN+U (U = 2.5 eV on Fe)", "starting_structure": "a calculated one from the Alexandria database"}, "ground_state": {"method": "r²SCAN+U", "program": "dft", "energy_above_hull_meV_per_atom": 88, "magnetic_order": "antiferromagnetic"}, "notes_on_the_results": {"notes": ["Every transition is moved up by 2.31 eV, which makes the least direct gap 3.13 eV, as in HSE06. The band gap in HSE06 is 3.02 eV, and without phonons nothing is absorbed between the two.", "The transition across r²SCAN+U's least direct gap is weak: its Kane energy 2|p|²/m is 0.11 eV, as a mean over polarisations. No transition at that point up to 3.0 eV higher has a mean Kane energy of 1 eV. But absorption is strong just above that gap, so the transition across the least direct gap doesn't describe the edge.", "The polarisations' onsets lie close together: their spread, from where one reaches 1 per μm to where all do, is 0.05 eV.", "Up to 10 eV, the mean ε₂, smoothed, has peaks of 4.0 at 3.4 eV, 3.5 at 4.0 eV, 4.2 at 6.0 eV and 4.3 at 6.9 eV.", "Sunlight (AM1.5G) offers 1.7 mA/cm² above the band gap of 3.02 eV, of which a film 500 nm thick on a mirror, with no reflection at its front, absorbs 1.2 by direct transitions. With only the radiative loss of a perfect absorber with that gap, a film's efficiency would be 3.1%. That is as uncertain as the absorption near the edge.", "The shift exceeds the gap that it corrects, so the strength of the absorption near the edge is uncertain. Where that absorption is strong, the index is uncertain too, even at long wavelengths. In a magnet one shift for all transitions is crude, and those within an ion's own shell, which colour many such crystals, are missing. If p, d or f levels of Sb form a band edge, spin–orbit coupling mixes them, which can brighten a weak or forbidden transition, though not one that parity forbids.", "The remaining notes are on the crystal's structure and ground state.", "The crystal's relaxation began in space group R3 with 10 atoms in the primitive cell, and didn't keep that symmetry.", "Against the structure on which the magnetic orders were first compared, the lowest one's relaxation strains the crystal by up to 3.8% and shifts atoms by up to 0.14 Å.", "The crystal has moments on Cu, which has no U, and in our tests on such compounds the gap in r²SCAN+U was typically a third of HSE06's."]}, "run_times": {"this_property": ["HSE06 single point with band energies (20 atoms, 32 k-points, bands at 2 k-points, spin-polarised): 86 s on 16 vCPUs (AMD EPYC).", "r²SCAN+U single point with independent-particle optics, 2 runs (20 atoms, 216 k-points, spin-polarised): 2.5 min (1 k-point for the optics, 35 empty bands) and 26 min (61 empty bands) on 16 vCPUs (AMD EPYC).", "Together these used 8.1 vCPU-hours."]}}